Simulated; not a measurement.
{"material": "R-3m PdCoO₂(01-12) on Pm-3m CoGa(110)", "family": "joints between two conductors", "design": {"substrate": "CoGa", "film": "PdCoO2", "fit": 1}, "method": "One abrupt interface between two stoichiometric slabs in vacuum, at 0 K, with the film strained to the substrate. Indices are on the axes of each space group's standard setting. Each crystal was relaxed beforehand in r²SCAN+rVV10 in VASP. The learned potential PET-MAD ranked its faces and endings, and with D3 chose the arrangement, and but for magnetic metals and some other magnets set the film's thinning and inner displacements and each slab's far face, which DFT holds as they are. r²SCAN+rVV10 in our DFT code (PAW, 480 eV, dipole correction) relaxed up to 6 Å on each side of the interface, and the same atoms of each slab alone, for up to three pairs of endings. The values are those of the pair with the highest work of separation less the cost of its two cuts, which is the potential's less what the bare slabs gain in DFT.", "check_against_measurements": {"summary": "The works were compared with published values for 30 pairs. The 6 pairs of solid elements, whose values rest on estimated surface energies, were 0.27 J/m² off (root mean square), but the 24 of a metal on a carbide, nitride or boride, mostly measured as liquid drops and then raised by 28% (the median by which the solid metals' calculated surface energies exceed their liquids' measured surface tensions), were 1.3 J/m² too high on average, and their differences hardly beat predicting none (1.15 against 1.26 J/m²). The work functions of 41 faces, nearly all of elements, were 0.31 eV off, and 0.11 eV too low on average. Works between other compounds, and the distance, are unchecked. About a fifth of the library was added after this comparison: most of its magnets, ordered alloys and semimetals, every crystal of over 24 atoms, and those with Pr, Nd or a noble gas.", "properties": {"work of separation": {"bar": "missed, with an error in a change of 1.18 J/m², against a bar of 0.45 and 1.44 for predicting no change", "least_change_taken_as_resolved": "1.45 J/m²"}, "contact potential": {"bar": "missed, with an error in a change of 0.41 eV, against a bar of 0.30 and 0.82 for predicting no change", "least_change_taken_as_resolved": "0.45 eV"}}}, "warnings": ["CoGa is taken to have no magnetic order, and so has no spin here, whether or not r²SCAN would give it a moment.", "Nothing tests how far the two crystals would react in time, or whether this interface could be grown. Other faces, endings or oxygen contents can give very different values."], "substrate": {"formula": "CoGa", "space_group": "Pm-3m", "lattice_lengths_A": [2.836, 2.836, 2.836], "face": "(110)", "cells_in_the_ending": 1, "outer_planes_before_relaxing": "CoGa, CoGa at 2.0 Å", "on_the_relaxed_bare_face": "each element's outermost atom lies at a depth of 0.0 Å for Ga and 0.3 Å for Co", "bare_work_function_eV": 5.02}, "film": {"formula": "PdCoO2", "space_group": "R-3m", "lattice_lengths_A": [2.817, 2.817, 17.74], "face": "(01-12)", "cells_in_the_ending": 1, "outer_planes_before_relaxing": "O, PdCo at 0.5 Å, O at 1.1 Å, O at 2.4 Å", "on_the_relaxed_bare_face": "each element's outermost atom lies at a depth of 0.0 Å for O, 0.6 Å for Co and 0.6 Å for Pd", "note": "The lattice lengths are the unstrained crystal's, and the bare levels the strained film's.", "bare_work_function_eV": 5.12}, "fit": "2 cells of PdCoO₂(01-12) on 3 of CoGa(110), with [2-1-10] along [001], in 34.1 Å² and 76 atoms; the film is strained by +0.7% and −1.9% in the plane and +0.8% along its normal", "values": {"work_of_separation_J_per_m2": 2.29, "shortest_distance_across_A": 1.89, "contact_potential_eV": 0.1}, "standard_errors": {}, "definitions": {"work_of_separation_J_per_m2": "The energy to part the interface into two relaxed slabs, with the film still strained.", "shortest_distance_across_A": "The shortest distance between an atom of the substrate and one of the film.", "contact_potential_eV": "The film's work function less the substrate's, on the bare faces that join."}, "search": ["the learned potential PET-MAD, with D3's dispersion, relaxed 32 placings, and has a work of separation of 2.49 J/m² for this one", "CoGa ends, before relaxing and in one cell of its face, in CoGa, CoGa at 2.0 Å", "PdCoO₂ ends, before relaxing and in one cell of its face, in O, PdCo at 0.5 Å, O at 1.1 Å, O at 2.4 Å"], "other_endings": [], "bonding": "shortest distance across 1.89 Å (O–Co, the film's atom first); contacts within 1.17 times their covalent radii and 0.7 Å of both atoms' shortest: O–Co 5.9 per nm² at 1.89–1.98 Å, Co–Ga 5.9 per nm² at 2.40–2.76 Å, Pd–Co 5.9 per nm² at 2.60–2.68 Å, Pd–Ga 11.7 per nm² at 2.82–2.85 Å", "structure": {"cell_A": [[2.836, 0.0, 0.0], [0.0, 12.031, 0.0], [0.0, 0.0, 35.84]], "symbols": "Co Ga Co Ga Co Ga Co Ga Co Ga Co Ga Co Ga Co Ga Co Ga Co Ga Co Ga Co Ga Co Ga Co Ga Co Ga Co Ga Co Ga Co Ga O Co Pd O O Co Pd O O Co Pd O O Co Pd O O Co Pd O O Co Pd O O Co Pd O O Co Pd O O Co Pd O O Co Pd O", "substrate_atoms": 36, "positions_from_the_learned_potential_A": [[2.84, 2.01, 6.96], [1.42, 0.0, 6.67], [2.83, 12.03, 8.88], [1.42, 2.0, 8.84], [0.0, 2.0, 10.86], [1.42, 12.03, 10.84], [0.0, 12.0, 12.84], [1.42, 1.99, 12.81], [0.0, 1.99, 14.74], [1.42, 12.0, 14.86], [0.0, 0.03, 16.81], [1.42, 2.07, 16.68], [2.84, 6.02, 6.96], [1.42, 4.01, 6.67], [2.83, 4.01, 8.88], [1.42, 6.01, 8.84], [0.0, 6.02, 10.86], [1.42, 4.01, 10.84], [0.0, 4.01, 12.81], [1.42, 6.04, 12.83], [0.0, 6.03, 14.79], [1.42, 4.02, 14.77], [2.83, 3.99, 16.71], [1.42, 5.9, 16.82], [2.84, 10.03, 6.96], [1.42, 8.02, 6.67], [2.83, 8.02, 8.88], [1.42, 10.02, 8.84], [0.0, 10.03, 10.86], [1.42, 8.02, 10.84], [0.0, 8.04, 12.86], [1.42, 10.02, 12.89], [0.0, 10.02, 14.94], [1.42, 8.03, 14.9], [0.0, 7.97, 16.88], [1.42, 10.04, 17.08], [0.01, 5.61, 29.17], [1.42, 4.59, 28.6], [0.01, 7.47, 28.56], [0.01, 3.41, 28.11], [1.43, 5.0, 26.8], [0.01, 3.89, 26.27], [1.43, 6.9, 26.24], [1.43, 2.78, 25.71], [0.01, 4.4, 24.44], [1.43, 3.29, 23.89], [0.01, 6.3, 23.89], [0.01, 2.18, 23.33], [1.43, 3.81, 22.07], [0.01, 2.7, 21.5], [1.43, 5.71, 21.51], [1.43, 7.62, 20.95], [0.01, 3.21, 19.67], [1.43, 8.17, 19.13], [0.01, 5.13, 19.13], [0.01, 7.1, 18.57], [0.01, 11.62, 29.17], [1.42, 10.61, 28.6], [0.01, 1.45, 28.56], [0.01, 9.42, 28.11], [1.43, 11.01, 26.8], [0.01, 9.9, 26.27], [1.43, 0.88, 26.24], [1.43, 8.8, 25.71], [0.01, 10.42, 24.44], [1.43, 9.31, 23.89], [0.01, 0.28, 23.89], [0.01, 8.2, 23.34], [1.43, 9.83, 22.09], [0.01, 8.72, 21.53], [1.43, 11.74, 21.55], [1.43, 1.59, 20.95], [0.01, 9.26, 19.74], [1.43, 2.12, 19.08], [0.01, 11.16, 19.22], [0.01, 0.98, 18.52]], "relaxed_positions_A": [[2.84, 2.01, 6.96], [1.42, 0.0, 6.67], [2.83, 12.03, 8.88], [1.42, 2.0, 8.84], [0.0, 2.0, 10.86], [1.42, 12.03, 10.84], [0.0, 12.01, 12.86], [1.42, 1.99, 12.81], [0.0, 1.99, 14.76], [1.42, 12.0, 14.88], [0.0, 0.02, 16.84], [1.42, 2.06, 16.71], [2.84, 6.02, 6.96], [1.42, 4.01, 6.67], [2.83, 4.01, 8.88], [1.42, 6.01, 8.84], [0.0, 6.02, 10.86], [1.42, 4.01, 10.84], [0.0, 4.01, 12.82], [1.42, 6.02, 12.84], [0.0, 6.02, 14.81], [1.42, 4.01, 14.8], [2.84, 3.99, 16.75], [1.42, 5.9, 16.83], [2.84, 10.03, 6.96], [1.42, 8.02, 6.67], [2.83, 8.02, 8.88], [1.42, 10.02, 8.84], [0.0, 10.03, 10.86], [1.42, 8.02, 10.84], [0.0, 8.03, 12.87], [1.42, 10.02, 12.88], [0.0, 10.01, 14.93], [1.42, 8.02, 14.91], [0.0, 7.99, 16.89], [1.42, 10.05, 17.11], [0.0, 5.62, 29.21], [1.42, 4.6, 28.63], [0.01, 7.48, 28.6], [0.01, 3.41, 28.15], [1.42, 5.0, 26.84], [0.01, 3.9, 26.3], [1.43, 6.91, 26.28], [1.42, 2.79, 25.74], [0.01, 4.41, 24.48], [1.42, 3.3, 23.93], [0.01, 6.31, 23.92], [0.01, 2.19, 23.36], [1.42, 3.82, 22.1], [0.01, 2.71, 21.53], [1.42, 5.72, 21.54], [1.42, 7.63, 20.99], [0.01, 3.25, 19.7], [1.42, 8.21, 19.17], [0.01, 5.18, 19.16], [0.01, 7.16, 18.59], [0.0, 11.63, 29.21], [1.42, 10.62, 28.63], [0.01, 1.46, 28.6], [0.01, 9.43, 28.15], [1.42, 11.02, 26.84], [0.01, 9.91, 26.3], [1.43, 0.89, 26.28], [1.42, 8.81, 25.74], [0.01, 10.43, 24.48], [1.42, 9.32, 23.93], [0.01, 0.29, 23.92], [0.01, 8.2, 23.38], [1.42, 9.84, 22.12], [0.01, 8.73, 21.57], [1.42, 11.75, 21.6], [1.42, 1.6, 20.99], [0.01, 9.28, 19.79], [1.42, 2.17, 19.1], [0.01, 11.2, 19.29], [0.01, 1.01, 18.56]], "largest_force_eV_per_A": 0.013}, "run_times": ["structure search with the learned potential PET-MAD and D3 (76 atoms): 116 s on 16 vCPUs (AMD EPYC).", "r²SCAN+rVV10 relaxation of a slab in our DFT code, 3 runs (36 to 76 atoms): 40 to 263 s each on 16 vCPUs (Intel Xeon).", "r²SCAN+rVV10 single point of a slab in our DFT code, 3 runs (36 to 76 atoms): 54 to 285 s each on 16 vCPUs (Intel Xeon)."]}